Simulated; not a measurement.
{"formula": "Zn2GeSiN4", "space_group": "I-42m", "property": "elastic stiffness", "method": {"name": "r²SCAN, from the stresses under strains of about 1% with the atoms relaxed, at 0 K", "program": "dft", "known_error": "In our tests of r²SCAN on semiconductors and insulators without moments, the bulk modulus was typically 6% from the measured one (167 crystals), and the shear modulus 4%, mostly too high (57)."}, "notes": ["The constants are the independent ones, in Voigt's notation, with x along a and y in the plane of a and b.", "The first three moduli are a polycrystal's, as Hill's means of Reuss's and Voigt's bounds, and they give the sound speeds and the Debye temperature. The hydrostatic bulk modulus is a single crystal's, in the limit of zero pressure. The minimum conductivity is Cahill's estimate of what vibrations alone would carry in the same solid fully disordered, at high temperature, and isn't the crystal's.", "An elastically stable crystal can still have unstable vibrations.", "The remaining notes are on the crystal's structure and ground state.", "The gap in r²SCAN is typically 20 to 30% too narrow, by our tests."], "caution": "The crystal's structure or ground state is in some doubt; see the notes after the results.", "values": {"bulk_modulus_GPa": 206, "shear_modulus_GPa": 114, "young_modulus_GPa": 289, "poisson_ratio": 0.27, "elastically_stable": true, "elastic_constants_GPa": {"C11": 297, "C12": 174, "C13": 150, "C33": 311, "C44": 146, "C66": 183}, "density_g_per_cm3": 5.57, "hydrostatic_bulk_modulus_GPa": 206, "bulk_modulus_bounds_GPa": [206, 206], "shear_modulus_bounds_GPa": [105, 124], "universal_anisotropy_index": 0.9, "bulk_over_shear_modulus": 1.8, "young_moduli_along_x_y_z_GPa": [178, 178, 215], "linear_compressibilities_along_x_y_z_per_TPa": [1.59, 1.59, 1.68], "longitudinal_sound_speed_km_per_s": 8.02, "transverse_sound_speed_km_per_s": 4.53, "mean_sound_speed_km_per_s": 5.04, "debye_temperature_K": 680, "minimum_lattice_thermal_conductivity_W_per_m_K": 2.0}, "structure": {"cell": {"a": 4.309, "c": 9.227}, "sites": [["Zn", "4d", 0, 0.5, 0.25], ["Ge", "2a", 0, 0, 0], ["Si", "2b", 0, 0, 0.5], ["N", "8i", 0.2383, 0.2383, 0.3919]], "relaxed_in": "r²SCAN", "starting_structure": "a calculated one from the Alexandria database"}, "ground_state": {"method": "r²SCAN", "program": "dft", "energy_above_hull_meV_per_atom": 73, "magnetic_order": "none"}, "notes_on_the_results": {"notes": ["The remaining notes are on the crystal's structure and ground state.", "Another structure of this formula, one from the Materials Project in space group P2_1, lies 67 meV per atom below the crystal."]}, "run_times": {"this_property": ["r²SCAN relaxation in a fixed cell for the elastic constants, 4 runs (8 atoms, 200 k-points, 5 steps): 20 to 27 s each on 4 vCPUs (AMD EPYC), summing to 89 s."]}}